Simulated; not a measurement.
{"formula": "KLi3O2", "space_group": "P2_1/c", "property": "electric field gradients and quadrupole couplings", "method": {"name": "r²SCAN", "program": "dft", "known_error": "In our tests on 74 crystals, 83 quadrupole couplings of various elements lay typically 10% from the measured ones, and within 25% four times in five, though small ones can be far off."}, "notes": ["The gradients are for atoms at rest. Vzz is the tensor's principal value of largest size. A coupling is the size of eQVzz/h, for the isotope's tabulated quadrupole moment Q (Stone, IAEA, INDC(NDS)-0833, 2021). A site's number counts its element's sites in the structure's order.", "The remaining notes are on the crystal's structure and ground state.", "The gap in r²SCAN is typically 20 to 30% too narrow, by our tests."], "caution": "Some of these results are doubtful; see the notes after them.", "structure": {"cell": {"a": 6.954, "b": 6.803, "c": 5.797, "beta": 89.73}, "sites": [["K", "4e", 0.0758, 0.1176, 0.2506], ["Li", "4e", 0.3022, 0.6271, 0.2506], ["Li", "4e", 0.4004, 0.5913, 0.6158], ["Li", "4e", 0.4018, 0.1532, 0.5599], ["O", "4e", 0.3122, 0.6442, 0.9328], ["O", "4e", 0.318, 0.1121, 0.895]], "relaxed_in": "r²SCAN", "starting_structure": "a calculated one from the Open Quantum Materials Database"}, "values": {"sites": {"K": {"Vzz_1e21_V_per_m2": -1.65, "asymmetry": 0.43, "isotope": "39K", "quadrupole_coupling_size_MHz": 2.4, "highest_NQR_line_MHz": 1.24}, "Li1": {"Vzz_1e21_V_per_m2": 0.6, "asymmetry": 0.08, "Vzz_axis": "along a", "isotope": "7Li", "quadrupole_coupling_size_MHz": 0.582, "highest_NQR_line_MHz": 0.291}, "Li2": {"Vzz_1e21_V_per_m2": 0.196, "asymmetry": 0.54, "Vzz_axis": "towards a neighbouring O", "isotope": "7Li", "quadrupole_coupling_size_MHz": 0.189, "highest_NQR_line_MHz": 0.099}, "Li3": {"Vzz_1e21_V_per_m2": 0.148, "asymmetry": 0.9, "Vzz_axis": "at 83° to its shortest bond (to O)", "isotope": "7Li", "quadrupole_coupling_size_MHz": 0.143, "highest_NQR_line_MHz": 0.081}, "O1": {"Vzz_1e21_V_per_m2": 1.88, "asymmetry": 0.65, "isotope": "17O", "quadrupole_coupling_size_MHz": 1.16, "highest_NQR_line_MHz": 0.326}, "O2": {"Vzz_1e21_V_per_m2": 1.29, "asymmetry": 0.76, "isotope": "17O", "quadrupole_coupling_size_MHz": 0.799, "highest_NQR_line_MHz": 0.22}}}, "ground_state": {"method": "r²SCAN", "program": "dft", "energy_above_hull_meV_per_atom": 44, "magnetic_order": "none"}, "notes_on_the_results": {"notes": ["Where the asymmetry is near 1, Vzz's sign and axis say little."]}, "run_times": {"this_property": ["r²SCAN single point with electric field gradients (24 atoms, 144 k-points): 8 s on 16 vCPUs (Intel Xeon)."]}}